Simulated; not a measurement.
{"formula": "Nb2IrPd", "space_group": "P4/mmm", "property": "electric field gradients and quadrupole couplings", "method": {"name": "r²SCAN", "program": "our DFT code", "known_error": "These runs use's own PAW data, which differ from the ground state's."}, "notes": ["The gradients are for atoms at rest. Vzz is the tensor's principal value of largest size. A coupling is the size of eQVzz/h, for the isotope's tabulated quadrupole moment Q (Stone, IAEA, INDC(NDS)-0833, 2021).", "Spin–orbit coupling is left out, which can move the gradients at and beside Ir. In our tests it moved some heavy elements' by next to nothing, and Bi's in Bi₂Se₃ by over half."], "caution": "Some of these results are doubtful; see the notes after them.", "structure": {"cell": {"a": 3.996, "c": 3.985}, "sites": [["Nb", "2e", 0, 0.5, 0.5], ["Ir", "1a", 0, 0, 0], ["Pd", "1c", 0.5, 0.5, 0]], "relaxed_in": "r²SCAN", "starting_structure": "a calculated one from the Alexandria database"}, "values": {"sites": {"Nb": {"Vzz_1e21_V_per_m2": 2.09, "asymmetry": 0.29, "isotope": "93Nb", "quadrupole_coupling_size_MHz": 16.2, "highest_NQR_line_MHz": 2.68}, "Ir": {"Vzz_1e21_V_per_m2": -4.62, "asymmetry": 0.0, "Vzz_axis": "along c", "isotope": "191Ir", "quadrupole_coupling_size_MHz": 91.2, "highest_NQR_line_MHz": 45.6}, "Pd": {"Vzz_1e21_V_per_m2": -0.79, "asymmetry": 0.0, "isotope": "105Pd", "quadrupole_coupling_size_MHz": 12.7, "highest_NQR_line_MHz": 3.8}}}, "ground_state": {"method": "r²SCAN", "program": "our DFT code", "energy_above_hull_meV_per_atom": 60, "magnetic_order": "none"}, "notes_on_the_results": {"notes": ["By Löwdin's projections in our DFT code, Ir's d orbitals hold 7.93 electrons, and dxy + dx²−y² − (dxz + dyz)/2 − dz² is +0.02, with z along the axis of Vzz. These counts move charge from anions to cations, so they compare only between sites with like neighbours, and to about 0.03 electron. A positive imbalance makes Vzz more positive, but uneven p orbitals, which aren't counted, often outweigh it.", "The gradient at Pd is what is left of large parts that cancel. In our repeats of gradients over 0.3 × 10²¹ V/m² that passed our other checks, our DFT code's and VASP's sizes differed by over a quarter at 3 of 36 sites of Pd.", "The gradient at Ir is less sure than the known error says.", "At Nb and Pd, a coarser mesh of k-points may change the gradient by up to a quarter, or by 0.04 × 10²¹ V/m² where it is small."]}, "run_times": {"this_property": ["Our DFT code, r²SCAN single point with electric field gradients (4 atoms, 15,200 k-points): 68 s on 4 vCPUs (Intel Xeon).", "Our DFT code, r²SCAN single point with electric field gradients on a coarser k-mesh as a check (4 atoms, 6,300 k-points): 81 s on 4 vCPUs (Intel Xeon).", "Our DFT code, r²SCAN single point (4 atoms, 3,168 k-points): 30 s on 4 vCPUs (Intel Xeon).", "Together these used 12 vCPU-minutes."]}}